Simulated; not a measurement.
{"formula": "SbSeI", "space_group": "Pnma", "property": "the gap in a hybrid made for molecules, with unscreened exchange at long range", "method": {"name": "a long-range corrected hybrid, starting from the crystal as relaxed in r²SCAN+rVV10", "program": "dft", "settings": {"hybrid": "LC-wPBE"}, "run_in": "LC-ωPBE", "as_run": ["The DFT code calculated the crystal as relaxed in r²SCAN+rVV10, with no atom moved, in LC-ωPBE, which has no exact exchange at short range and 100% at long range, on PBE."], "in_general": "CAM-B3LYP (Yanai et al., 2004) and LC-ωPBE (Vydrov and Scuseria, 2006) lack a crystal's screening. Spin–orbit coupling and zero-point motion are left out. Allowing for those, in our tests CAM-B3LYP's gaps were 1 to 3 eV too wide in semiconductors and main-group oxides, and LC-ωPBE's 4 to 5, reaching 5 and 7 with partly filled d shells. CAM-B3LYP was within about 1 eV in alkali halides and alkaline-earth fluorides. The DFT code gives the levels and the moments. Our own scripts find the band edges, taking levels between the k-mesh's points from a like hybrid of shorter range.", "caveats": ["Spin–orbit coupling, which is left out, may narrow this gap. In our tests on 207 iodides, pooled over methods from PBE and r²SCAN to hybrids and G₀W₀, it took 0.2 eV off the gap in the median, and up to 0.5."]}, "notes": ["The DFT code calculated the crystal as relaxed in r²SCAN+rVV10, with no atom moved, in LC-ωPBE, which has no exact exchange at short range and 100% at long range, on PBE."], "structure": {"cell": {"a": 8.835, "b": 4.141, "c": 10.497}, "sites": [["Sb", "4c", 0.1154, 0.25, 0.1293], ["Se", "4c", 0.3357, 0.25, 0.4537], ["I", "4c", 0.015, 0.25, 0.6741]], "relaxed_in": "r²SCAN+rVV10", "starting_structure": "a measured one from the Crystallography Open Database"}, "values": {"band_gap_by_LC-ωPBE_in_eV": 6.18}, "notes_on_the_results": {"notes": ["Band gap (LC-ωPBE): 6.18 eV, indirect, from a point near k = (0, 0, 0.43) to a point near k = (0.37, 0, 0.43). At their nearest, the two edges' k-points lie 0.26 Å⁻¹ apart. The least direct gap is 6.21 eV, at a point near k = (0.27, 0, 0.36). Spin–orbit coupling, which is left out, may narrow this gap. In our tests on 207 iodides, pooled over methods from PBE and r²SCAN to hybrids and G₀W₀, it took 0.2 eV off the gap in the median, and up to 0.5. r²SCAN+rVV10's own gap is 1.62 eV, and its least direct gap is 1.67 eV. Here k is in the reciprocal axes of the conventional cell."]}, "run_times": {"this_calculation": ["LC-ωPBE single point (12 atoms, 32 k-points): 1.8 min on 16 vCPUs (Intel Xeon).", "The DFT code, double-range-separated hybrid single point with band energies (12 atoms, 32 k-points, bands at 7 k-points): 2.8 min on 16 vCPUs (AMD EPYC).", "Together these used 73 vCPU-minutes."]}}